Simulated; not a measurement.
{"film": "Mo", "face": "Mo(110)", "precursor": "MoOF4", "co_reactants": ["CH3OH"], "about": "A calculated cycle of thermal atomic layer deposition (ALD), in growth on one face of the film itself, so it says nothing of nucleation on another material. Its values are calculated, and use a measurement only where they say so. The precursor and the process may never have been tried, and volatility wasn't calculated. * marks an adsorbed species, (g) a gas and (s) a solid. Formulas show which atoms are joined, and no multiple bonds.", "caveat": "In rev-vdW-DF2's tests of this slab with Cl, CO and an adatom, a finer k-mesh than the energies' moved an energy of adsorption by up to 0.03 eV (1.5%), a wider cell (where the site was the same) by 0.02 eV (0.8%), and more held layers by 0.02 eV (0.9%), where the percentages are of those energies' mean size.", "series": ["Thermal ALD on Mo(110) with CH3OH, in which the metal's precursor changes", "Thermal ALD on Mo(110) from MoOF4, in which the co-reactant changes", "Thermal ALD from MoOF4 and CH3OH, in which the film or its face changes"], "conditions": "MoOF4 at 10 Pa for 2 s, then CH3OH at 100 Pa for 10 s, each followed by 5 s in vacuum.", "method": {"slab": "The slab was cut from the crystal at rev-vdW-DF2's lattice (a = 3.149 Å), and is 6.7 Å thick, with its lowest 50% of atoms held.", "dft": "Plane-wave PAW DFT in our DFT code. Each adsorbed fragment and each step was calculated alone on a slab about 11 to 14 Å wide. Learned potentials proposed poses and paths, and rev-vdW-DF2 gave the structures and the adsorbates' harmonic vibrations. r²SCAN+rVV10, optB88-vdW and RPBE are single points on those. optB88-vdW is close kin to rev-vdW-DF2, so their agreement shows little. RPBE has no dispersion, and can leave a molecule unbound on those structures, which acts as a false barrier to its landing, so its kinetics means little for bulky precursors.", "network": "The steps were listed by rule: the loss of each ligand, the scissions of small fragments, chosen transfers of H and of ligands, and the ways to volatile products. A step outside that list may be faster. A metal complex or silane that any of our cycles doses is taken only in the pose in which it lands, even where a step makes it on the face. Some have a form that is lower by 0.2 to about 2 eV, so such a step can be far too slow. No step here joins C* to C2*, which can matter. ", "rates": "Harmonic transition-state theory, on the adsorbates' own modes less a saddle's lowest, with those under 50 cm⁻¹ raised to that, and ideal gases with their full entropy. There's no tunnelling, and equivalent paths count once. Diffusion and a molecule's landing in its adsorbed state are assumed to have no barrier. An atom joins or leaves a solid, with no barrier, as a bare adatom. On a flat face a lone one usually lies well above the solid, so the last ligand may leave more easily at a real step or island. A metal atom can also do so with one of the face's O, as at a kink, and in a further run with one halogen. Either can give etching, which may or may not be real. Where DFT's layers of a compound film's own elements, or of Al or Zn, gather into islands, atoms also pass straight between those and the solids, which can speed etching as well as growth, though a step's values are a lone adatom's. Other atoms first have to leave theirs.", "simulation": "Our own mean-field rate equations, with 15 sites a nm² and nothing fitted to measurements, ran from the clean face for up to 100 cycles. Residues can go on building up for thousands, so even a growth that isn't marked as still changing may later fall, or stop. By-products never return, one with a metal, Si or B but no C or H leaves no faster than its vapour pressure in that functional allows (where it isn't also a reactant, and the calculated solids and 100 Pa of O2 can make it up; RPBE's is often many powers of ten above the others', and can give false etching), and the face keeps its structure. In a cycle, residues stay on top and block the face, and a solid that their chemical potentials favour is only noted. The precursor was also run by itself, on the steps that all its cycles on this face share, and once more with its metal's carbides, nitrides, oxides and phosphides free to grow and one atomic layer of the film within reach. Any carbon of its own can also become graphite, with no barrier, in a third such run, and in no other. In those three its own O, and its N except on a nitride, are crowded as its other fragments are. No other solid has a surface of its own, so the model can miss the growth of an oxide that ends a real window. The cycles ended sooner only where they repeated exactly, or were very slow to integrate. Any others are marked as still changing if their deposit varied by over 5% plus 0.005 atoms a nm² in the last 30, unless they swing. A swing's mean can depend on the time steps. Bare foreign adatoms that are under 1e-20 a site name no solid, unless the face also holds islands of them, or bare carbon chains.", "crowding": "A fragment's binding weakens as in DFT's layers of it, or of one with the same two or more atoms other than H, and steeply beyond the densest, which a small cell can make too sharp for a large ligand. Any other, and NH3, is raised by the layer's spreading pressure times its van der Waals footprint, and if it's volatile by at most its binding. Any attraction in DFT's layers is left out, unless single atoms gather into islands. A gas with a calculated vapour pressure counts as volatile above 1e-4 Pa, a sharp switch that can itself start or stop the growth. Only this cycle's own layers lend their curves, so another cycle on this face may crowd the same fragment differently. A molecule that may lie on top of the layer takes almost no room, so one that evaporates slowly can pile up past a layer. A metal complex's saddle is raised as its reactants are, and any other by the mean of its two sides. There are no hydrogen bonds between unlike species, so NH3 and H2O are hindered too much. In 5678 of our rev-vdW-DF2 calculations of a fragment or a saddle in a layer of another, made after this rule was chosen, the mean rise was 0.52 eV, and 0.80 eV by this rule, whose mean error was 0.50 eV (77% of the rises' mean size). 40% of those layers were of O, CO, Cl or F, and 75% on pure metals. A full layer can jam, since a step's products need their whole size in it, which can give a false lack of growth. Growth can be very sensitive to those sizes: making one residue 7% smaller cut one cycle's a hundredfold, and giving fragments that differ only in H their own sizes, in place of one, moved some onsets by over 200 K, in several functionals alike. The model also assumes that H crowds only H, that bare metal atoms crowd only each other, that a co-reactant's own O, N, halogen, Si, B, Al or Zn species crowd only each other (but for O beside a halide or oxide precursor), and that all the rest crowd each other. In DFT's layers those groups do crowd each other. The assumption stands in for a real layer's defects and for reactions on top of it, so the groups' amounts can add up to more than a real face holds. One further run has a single group."}, "checks_against_measurements": ["This model missed our pass mark against published processes (70% of each outcome right, and temperatures within 50 K, better than guessing their median and 75% in order). So did an earlier version, whose cases guided its changes. It ran at its own doses, on flat faces, and is fitted to no case, but wasn't built blind to any. Growth counted, self-limited or not, at any temperature that the paper tried, unless one foreign solid stayed favoured. The figures are rev-vdW-DF2's. Its new cases are too few for a pass. Of 6 processes that grew the metal, it grew it in 3, but all of those are just old cases with one more dose. In 6 that grew an oxide or a nitride, it grew no metal, but nothing else either. For 7 precursors, its temperatures of decomposition were a mean 219 K from the published ones (42% of the absolute temperature; +162 K with its sign), or 120 K (23%; +40 K) if their carbon can become graphite, against 85 K for guessing their median. Many of the published ones are only upper bounds, and one is disputed. On the old cases, which are no test of the changes, it grew the metal in 19 of the 24 that did (RPBE in 4, and rev-vdW-DF2 in 2 if every adsorbate crowds every other), and wrongly in 3 of the 11 that didn't. It was off by 78 K (16%; +58 K) in 18 lowest reported temperatures of growth, against 47 K for guessing, and by 267 K (50%; +255 K) in 8 of decomposition, or 126 K (24%; +37 K) with graphite, against 86 K. Temperatures outside 50 to 650 °C count as those ends, and without graphite 9 of the 15 precursors didn't decompose below 650 °C. Most of the processes that grew the metal burn the ligands of Ru, Rh or Ir, and none confirms the model's growth from a chloride, or of a silicide or an aluminide.", "Against the tabulated enthalpies of 26 whole reactions of 12 precursors (halides, carbonyls and RuO₄), for each molecule of precursor, the mean absolute error was 1.57 eV (47% of the mean size) in rev-vdW-DF2, 1.59 (47%) in r²SCAN+rVV10, 1.94 (57%) in optB88-vdW and 1.76 (52%) in RPBE. Every one was too far uphill in every method, so the methods' spread doesn't show this error. VASP repeated three of them in all but RPBE, and was a further 0.05 to 0.36 eV uphill (2% to 13% of the error). In rev-vdW-DF2, 93 differences between them of over 0.3 eV (5.1 on average) were 15% off, and 95% had the right sign. So rev-vdW-DF2 missed our pass mark (0.5 eV and 15%). For 3 that burn two precursors' ligands, the mean absolute error was 5.53 eV (8.9% of the mean size) in rev-vdW-DF2, 4.46 (7.1%) in r²SCAN+rVV10, 5.67 (9.1%) in optB88-vdW and 4.88 (7.8%) in RPBE. So rev-vdW-DF2 missed our pass mark (the same).", "Against 15 barriers of small molecules on Ru, Rh, Ir and NiAl, derived from measurements (three are those of functionals that match molecular beams, one of them RPBE), the mean absolute error was 0.41 eV (46% of the mean size) in rev-vdW-DF2, 0.50 (55%) in r²SCAN+rVV10, 0.35 (39%) in optB88-vdW and 0.16 (18%) in RPBE. On average rev-vdW-DF2 put the 7 from the gas 0.56 eV (77%) too low, the 5 splittings on the surface 0.29 eV (31%) too low and the 3 recombinations 0.28 eV (22%) too high. In rev-vdW-DF2, 29 differences between them of over 0.2 eV (0.87 on average) were 58% off, and 86% had the right sign. So rev-vdW-DF2 missed our pass mark (0.2 eV and 25%, with differences under 50% off and 85% right in sign). RPBE met it. Trends between faces are barely tested. No measured case had a halogen, a precursor or a large ligand, or was on Mo or a silicide.", "Against 9 binding energies of H, O and small molecules on Ru, Rh and Ir, derived from measurements, the mean absolute error was 0.33 eV (29% of the mean size) in rev-vdW-DF2, 0.49 (43%) in r²SCAN+rVV10, 0.33 (29%) in optB88-vdW and 0.29 (25%) in RPBE. In rev-vdW-DF2, all of them were too strong. RPBE's error is mostly that of NH₃ and two alkanes, which it binds too weakly or not at all. In rev-vdW-DF2, 7 differences between them of over 0.2 eV (0.61 on average) were 25% off, and 100% had the right sign. So rev-vdW-DF2 missed our pass mark (0.2 eV and 25%, with differences under 50% off and 85% right in sign). Trends between faces are barely tested. No measured case had a halogen, a precursor or a large ligand, or was on Mo or a compound."], "this_network": {"fragments": 64, "steps": {"with a saddle": 115, "with no saddle on their lowest proposed path": 2, "with an estimated top": 3, "dropped, since a fragment of theirs falls apart by itself": 1}, "layers": 11}, "how_steps_are_given": "Each functional's list is the reaction energy and the barrier (electronic, in eV), and log10 of the rate constant per second at 200, 300 and 400 °C. All are for the bare face, and count from reactants that lie apart, so crowding changes them. A rate is the constant times each reactant's coverage, and a landing's is for one site at its dose's pressure. The bonds and the prefactor are rev-vdW-DF2's, and the prefactor goes with the electronic barrier at 300 °C. The lists of fastest steps rank only scissions, chosen transfers and desorption, and not additions or most other reverse steps, which may be faster.", "cycle": {"simulation": "rev-vdW-DF2's at 525 °C", "outcome": "self-limited growth", "its last cycle's balance for each Mo atom, to two figures, without traces but with side reactions, which an endless supply of gas can make huge": "20 MoOF4(g) + 1100 CH3OH(g) → Mo(s) + 0.11 MoF5(g) + 0.63 MoF4(g) + 16 MoOF3(g) + 1.7 MoO2F2(g) + 8.4 HCHO(g) + 1100 CO(g) + 2200 H2(g) + 24 HF(g)", "doubt": "For its gases to leave at 525 °C, the model's crowding has to weaken their binding: MoO2F2's by at least 1.1 eV and MoF4's by at least 1.1 eV. On a real face they may stay, or react in another way.", "route": "One closed route along that cycle's net flows, for one unit of Mo. Others run beside it, so its net reaction needn't be the balance.", "net": {"reaction": "2 MoOF4(g) + 3/2 CH3OH(g) → Mo(s) + MoO2F2(g) + 3/2 CO(g) + 6 HF(g)", "electronic energy, and free energy at 200, 300 and 400 °C with each gas at 1 bar, in eV": {"rev-vdW-DF2": [4.45, 0.84, 0.16, -0.53], "r²SCAN+rVV10": [4.95, 1.34, 0.66, -0.03], "optB88-vdW": [4.74, 1.13, 0.45, -0.24], "RPBE": [3.95, 0.35, -0.34, -1.03]}, "agreement": "The functionals disagree on the sign at 300 °C, where they differ by up to 1.00 eV, or 248% of its mean size.", "by_other_methods": {"about": "Enthalpy at 298 K, partly from measurement. The gases and the solid's free atoms are in each method, in Gaussians, with rev-vdW-DF2's vibrations. The atoms condense by their elements' measured enthalpies of sublimation (CRC Handbook, 2000), and a compound forms from its elements in rev-vdW-DF2. It has no spin–orbit coupling, whose lowering of a heavy atom would put deposition further downhill. No rate or simulation uses it. Against the tabulated enthalpies of 12 reductions of gaseous halides and oxides by H₂, the mean absolute error was 0.46 eV (20% of the mean size) in ωB97M-V, 0.55 (23%) in ωB97M(2) and 0.35 (15%) in CCSD(T). So ωB97M-V missed our pass mark (0.5 eV and 15%). On the 26 reactions by which the slabs' methods were checked, the mean absolute error was 0.72 eV (21% of the mean size) in ωB97M-V, 0.85 (25%) in ωB97M(2) and 0.32 (9.4%) in CCSD(T). On the 3 that burn ligands, the mean absolute error was 1.68 eV (2.7% of the mean size) in ωB97M-V, 1.68 (2.7%) in ωB97M(2) and 0.32 (2.1%) in CCSD(T) (on the 1 that gave a value). No scored case had Rh or Ir.", "enthalpy_at_25_°C_eV": {"CCSD(T)": 1.25, "ωB97M-V": 1.82, "ωB97M(2)": 2.12}}}, "doses": [{"dose": "MoOF4", "sum": "2 MoOF4(g) → Mo(s) + MoO2F2(g) + 6 F*", "steps": [{"step": "MoOF4(g) → MoOF4*", "times": "2", "rev-vdW-DF2": [-3.61, 0.0, 3.8, 3.7, 3.7], "r²SCAN+rVV10": [-4.19, 0.0, 3.8, 3.7, 3.7], "optB88-vdW": [-3.7, 0.0, 3.8, 3.7, 3.7], "RPBE": [-2.01, 0.0, 3.8, 3.7, 3.7]}, {"step": "MoOF4* → MoOF3* + F*, with no saddle by assumption", "times": "2", "note": "Many starts of MoOF4* fell apart as they relaxed on the learned potential PET-MAD, so the simulation lets it split and rejoin with no saddle, beside any path that has one. DFT didn't test that.", "reaction_energy_eV": {"rev-vdW-DF2": -0.59, "r²SCAN+rVV10": -0.57, "optB88-vdW": -0.61, "RPBE": -0.79}}, {"step": "MoOF3* → MoOF2* + F*", "times": "2", "rev-vdW-DF2": [-0.16, 0.44, 8.0, 8.8, 9.4], "r²SCAN+rVV10": [-0.23, 0.38, 8.7, 9.4, 9.9], "optB88-vdW": [-0.16, 0.41, 8.3, 9.1, 9.6], "RPBE": [0.0, 0.64, 5.9, 7.0, 7.9], "bonds_at_the_saddle": "Mo–F 2.38 Å", "log10_prefactor": 12.7}, {"step": "MoO2F2* → MoO2F* + F*", "rev-vdW-DF2": [-0.27, 0.45, 8.3, 9.2, 9.7], "r²SCAN+rVV10": [-0.36, 0.43, 8.5, 9.3, 9.9], "optB88-vdW": [-0.27, 0.42, 8.7, 9.4, 10.0], "RPBE": [-0.16, 0.48, 8.0, 8.9, 9.5], "bonds_at_the_saddle": "Mo–F 2.96 Å", "log10_prefactor": 13.1}, {"step": "MoO2F* → MoO2* + F*", "rev-vdW-DF2": [0.08, 0.65, 5.1, 6.3, 7.1], "r²SCAN+rVV10": [0.0, 0.64, 5.2, 6.4, 7.2], "optB88-vdW": [0.06, 0.62, 5.4, 6.5, 7.3], "RPBE": [0.3, 0.79, 3.6, 5.0, 6.1], "bonds_at_the_saddle": "Mo–F 2.57 Å", "log10_prefactor": 12.0}, {"step": "MoO2* → MoO* + O*", "rev-vdW-DF2": [0.02, 10.8, 11.1, 11.3], "r²SCAN+rVV10": [-0.01, 10.8, 11.1, 11.3], "optB88-vdW": [-0.01, 0.15, 11.0, 11.3, 11.5], "RPBE": [-0.07, 0.07, 11.8, 11.9, 12.0], "bonds_at_the_saddle": "Mo–O 3.15 Å", "log10_prefactor": 12.6}, {"step": "MoO* → Mo(s) + O*, as at a kink, with no saddle by assumption", "reaction_energy_eV": {"rev-vdW-DF2": -1.58, "r²SCAN+rVV10": -1.63, "optB88-vdW": -1.51, "RPBE": -1.52}}, {"step": "MoOF2* + O* → MoO2F2*, with no saddle by assumption", "times": "2", "note": "Many starts of MoO2F2* fell apart as they relaxed on the learned potential PET-MAD, so the simulation lets it split and rejoin with no saddle, beside any path that has one. DFT didn't test that.", "reaction_energy_eV": {"rev-vdW-DF2": 0.38, "r²SCAN+rVV10": 0.44, "optB88-vdW": 0.4, "RPBE": 0.38}}, {"step": "MoO2F2* → MoO2F2(g)", "rev-vdW-DF2": [4.05, 4.05, -24.8, -17.4, -12.2], "r²SCAN+rVV10": [4.54, 4.54, -30.0, -21.7, -15.9], "optB88-vdW": [4.08, 4.08, -25.1, -17.6, -12.4], "RPBE": [2.51, 2.51, -8.3, -3.8, -0.7], "log10_prefactor": 18.3}]}, {"dose": "CH3OH", "sum": "3/2 CH3OH(g) + 6 F* → 3/2 CO(g) + 6 HF(g)", "steps": [{"step": "CH3OH(g) → CH3OH*", "times": "3/2", "rev-vdW-DF2": [-0.84, 0.0, 5.2, 5.1, 5.1], "r²SCAN+rVV10": [-0.96, 0.0, 5.2, 5.1, 5.1], "optB88-vdW": [-0.87, 0.0, 5.2, 5.1, 5.1], "RPBE": [-0.27, 0.0, 4.4, 4.1, 4.0]}, {"step": "CH3OH* → CH3O* + H*", "times": "3/2", "rev-vdW-DF2": [-1.57, 0.25, 11.6, 11.7, 11.9], "r²SCAN+rVV10": [-1.69, 0.25, 11.5, 11.7, 11.8], "optB88-vdW": [-1.58, 0.28, 11.2, 11.4, 11.6], "RPBE": [-1.29, 0.41, 9.8, 10.3, 10.6], "bonds_at_the_saddle": "O–H 1.18 Å", "log10_prefactor": 13.9}, {"step": "CH3O* → HCHO* + H*", "times": "3/2", "rev-vdW-DF2": [-0.23, 0.88, 5.1, 6.4, 7.4], "r²SCAN+rVV10": [-0.32, 0.88, 5.0, 6.3, 7.3], "optB88-vdW": [-0.11, 0.96, 4.1, 5.7, 6.7], "RPBE": [-0.08, 0.97, 4.0, 5.6, 6.6], "bonds_at_the_saddle": "C–H 1.55 Å", "log10_prefactor": 14.1}, {"step": "HCHO* → HCO* + H*", "times": "3/2", "rev-vdW-DF2": [-0.46, 0.41, 9.9, 10.5, 10.9], "r²SCAN+rVV10": [-0.49, 0.43, 9.7, 10.3, 10.8], "optB88-vdW": [-0.44, 0.43, 9.6, 10.3, 10.7], "RPBE": [-0.42, 0.42, 9.8, 10.4, 10.8], "bonds_at_the_saddle": "C–H 1.62 Å", "log10_prefactor": 14.1}, {"step": "HCO* → CO* + H*", "times": "3/2", "rev-vdW-DF2": [-0.12, 0.67, 7.5, 8.6, 9.4], "r²SCAN+rVV10": [-0.16, 0.69, 7.3, 8.4, 9.2], "optB88-vdW": [-0.1, 0.7, 7.2, 8.3, 9.2], "RPBE": [-0.27, 0.53, 9.0, 9.8, 10.4], "bonds_at_the_saddle": "C–H 1.42 Å", "log10_prefactor": 14.5}, {"step": "CO* → CO(g)", "times": "3/2", "rev-vdW-DF2": [1.97, 1.97, -4.7, -1.1, 1.4], "r²SCAN+rVV10": [2.17, 2.17, -6.7, -2.8, -0.1], "optB88-vdW": [1.91, 1.91, -4.0, -0.5, 1.8], "RPBE": [1.45, 1.45, 0.9, 3.5, 5.3], "log10_prefactor": 16.2}, {"step": "F* + H* → HF*", "times": "6", "rev-vdW-DF2": [1.68, 1.78, -4.8, -1.6, 0.7], "r²SCAN+rVV10": [1.88, 1.99, -7.1, -3.4, -0.9], "optB88-vdW": [1.73, 1.84, -5.5, -2.2, 0.2], "RPBE": [1.46, 1.62, -3.2, -0.2, 1.9], "bonds_at_the_saddle": "F–H 1.16 Å", "log10_prefactor": 14.1}, {"step": "HF* → HF(g)", "times": "6", "rev-vdW-DF2": [0.32, 0.32, 10.9, 11.4, 11.7], "r²SCAN+rVV10": [0.41, 0.41, 9.9, 10.6, 11.0], "optB88-vdW": [0.32, 0.32, 10.8, 11.3, 11.6], "RPBE": [0.05, 0.05, 13.0, 13.1, 13.1], "log10_prefactor": 14.2}]}]}, "competing_reactions": {"fastest_steps_of_each_reactant_and_ligand": {"MoOF4*": [{"step": "MoOF4* → MoOF3* + F*, with no saddle by assumption", "values": "as above"}, {"step": "MoOF4* → MoF4* + O*", "rev-vdW-DF2": [-0.93, 0.13, 11.3, 11.6, 11.8], "r²SCAN+rVV10": [-0.98, 0.12, 11.4, 11.6, 11.8], "optB88-vdW": [-0.93, 0.12, 11.5, 11.7, 11.8], "RPBE": [-0.93, 0.1, 11.7, 11.9, 12.0], "bonds_at_the_saddle": "Mo–O 2.60 Å", "log10_prefactor": 12.7}, {"step": "MoOF4* → MoOF3* + F*", "rev-vdW-DF2": [-0.59, 0.18, 10.6, 10.9, 11.2], "r²SCAN+rVV10": [-0.57, 0.09, 11.5, 11.7, 11.8], "optB88-vdW": [-0.61, 10.7, 11.0, 11.2], "RPBE": [-0.79, 0.37, 8.5, 9.2, 9.7], "bonds_at_the_saddle": "Mo–F 2.42 Å", "log10_prefactor": 12.5}, {"step": "MoOF4* → MoOF4(g)", "rev-vdW-DF2": [3.61, 3.61, -20.1, -13.5, -8.9], "r²SCAN+rVV10": [4.19, 4.19, -26.3, -18.6, -13.3], "optB88-vdW": [3.7, 3.7, -21.1, -14.4, -9.7], "RPBE": [2.01, 2.01, -3.1, 0.5, 3.0], "log10_prefactor": 18.2}], "CH3OH*": [{"step": "CH3OH* → CH3O* + H*", "values": "as above"}, {"step": "CH3OH* + O* → CH3O* + OH*", "rev-vdW-DF2": [-0.46, 11.4, 11.5, 11.6], "r²SCAN+rVV10": [-0.53, 0.15, 11.6, 11.7, 11.7], "optB88-vdW": [-0.47, 0.19, 11.2, 11.3, 11.4], "RPBE": [-0.18, 0.4, 9.0, 9.5, 9.9], "bonds_at_the_saddle": "O–H 1.23 Å, H–O 1.19 Å", "log10_prefactor": 13.0}, {"step": "CH3OH* + F* → CH3O* + HF*", "rev-vdW-DF2": [0.11, 0.43, 8.9, 9.7, 10.2], "r²SCAN+rVV10": [0.18, 0.49, 8.3, 9.1, 9.7], "optB88-vdW": [0.15, 0.45, 8.7, 9.5, 10.0], "RPBE": [0.52, 8.0, 8.9, 9.5], "bonds_at_the_saddle": "O–H 1.91 Å, H–F 0.96 Å", "log10_prefactor": 13.4}, {"step": "CH3OH* → CH3OH(g)", "rev-vdW-DF2": [0.84, 0.84, 7.7, 9.1, 10.0], "r²SCAN+rVV10": [0.96, 0.96, 6.4, 8.0, 9.1], "optB88-vdW": [0.87, 0.87, 7.4, 8.8, 9.8], "RPBE": [0.27, 0.27, 13.0, 13.1, 13.1], "log10_prefactor": 16.5}]}, "the_precursor_alone": {"about": "One dose and purge of the precursor on the clean face at 400 °C, in rev-vdW-DF2's simulation.", "gases_given_off_less_taken_up_per_nm2": {"MoOF4(g)": -6.8, "MoF5(g)": 2.8, "MoO2F2(g)": 0.8, "MoOF3(g)": 0.39, "MoF4(g)": 0.15}, "left_on_each_nm2": {"F*": 9.5, "O*": 4.8}, "doubt": "For its gases to leave at 400 °C, the model's crowding has to weaken their binding: MoF5's by at least 1.3 eV, MoO2F2's by at least 1.5 eV and MoOF3's by at least 1.5 eV. On a real face they may stay, or react in another way.", "one_of_its_routes": "MoOF4(g) → 1/5 Mo(s) + 4/5 MoF5(g) + O*", "steps": [{"step": "MoOF4(g) → MoOF4*", "values": "as above"}, {"step": "MoOF4* → MoF4* + O*", "times": "4/5", "values": "as above"}, {"step": "MoOF4* → MoOF3* + F*, with no saddle by assumption", "times": "1/5", "values": "as above"}, {"step": "MoOF3* → MoF3* + O*", "times": "1/5", "rev-vdW-DF2": [-0.43, 0.38, 8.9, 9.6, 10.1], "r²SCAN+rVV10": [-0.48, 0.34, 9.3, 9.9, 10.3], "optB88-vdW": [-0.42, 0.37, 9.0, 9.6, 10.1], "RPBE": [-0.37, 0.45, 8.1, 8.9, 9.5], "bonds_at_the_saddle": "Mo–O 2.86 Å", "log10_prefactor": 12.9}, {"step": "MoF3* → MoF2* + F*", "times": "1/5", "rev-vdW-DF2": [-0.44, 0.35, 9.0, 9.7, 10.1], "r²SCAN+rVV10": [-0.51, 0.34, 9.2, 9.8, 10.2], "optB88-vdW": [-0.47, 0.33, 9.2, 9.8, 10.3], "RPBE": [-0.25, 0.53, 7.1, 8.1, 8.8], "bonds_at_the_saddle": "Mo–F 2.26 Å", "log10_prefactor": 12.8}, {"step": "MoF2* → MoF* + F*", "times": "1/5", "rev-vdW-DF2": [0.3, 0.93, 4.0, 5.7, 6.9], "r²SCAN+rVV10": [0.25, 0.94, 3.9, 5.6, 6.8], "optB88-vdW": [0.3, 0.93, 4.0, 5.7, 7.0], "RPBE": [0.15, 0.79, 5.5, 6.9, 8.0], "bonds_at_the_saddle": "Mo–F 2.29 Å", "log10_prefactor": 13.9}, {"step": "MoF* → Mo* + F*", "times": "1/5", "rev-vdW-DF2": [0.16, 0.58, 6.5, 7.6, 8.3], "r²SCAN+rVV10": [0.12, 0.62, 6.1, 7.2, 8.0], "optB88-vdW": [0.13, 0.55, 6.8, 7.8, 8.5], "RPBE": [0.41, 0.72, 5.0, 6.3, 7.3], "bonds_at_the_saddle": "Mo–F 2.80 Å", "log10_prefactor": 12.7}, {"step": "MoF4* + F* → MoF5*, with no saddle by assumption", "times": "4/5", "note": "Many starts of MoF5* fell apart as they relaxed on the learned potential PET-MAD, so the simulation lets it split and rejoin with no saddle, beside any path that has one. DFT didn't test that.", "reaction_energy_eV": {"rev-vdW-DF2": 0.63, "r²SCAN+rVV10": 0.6, "optB88-vdW": 0.64, "RPBE": 0.44}}, {"step": "MoF5* → MoF5(g)", "times": "4/5", "rev-vdW-DF2": [4.0, 4.0, -23.3, -16.0, -11.0], "r²SCAN+rVV10": [4.52, 4.52, -28.8, -20.6, -14.8], "optB88-vdW": [4.08, 4.08, -24.1, -16.7, -11.6], "RPBE": [2.62, 2.62, -8.6, -3.9, -0.6], "log10_prefactor": 19.2}, {"step": "Mo* → Mo(s)", "times": "1/5", "reaction_energy_eV": {"rev-vdW-DF2": -1.12, "r²SCAN+rVV10": -1.18, "optB88-vdW": -1.03, "RPBE": -0.99}}]}, "by_thermodynamics": {"about": "Each reactant's most favourable overall reaction by itself or with the film, whatever its rate, among the calculated solids and this network's gases, by rev-vdW-DF2's free energy at 300 °C.", "MoOF4": "none", "CH3OH": {"reaction": "5/2 Mo(s) + CH3OH(g) → Mo2C(s) + 1/2 MoO2(s) + 2 H2(g)", "electronic energy, and free energy at 200, 300 and 400 °C with each gas at 1 bar, in eV": {"rev-vdW-DF2": [-1.41, -2.13, -2.19, -2.26], "r²SCAN+rVV10": [-1.32, -2.03, -2.09, -2.16], "optB88-vdW": [-1.53, -2.25, -2.31, -2.38], "RPBE": [-0.63, -1.35, -1.41, -1.48]}, "agreement": "The functionals agree on the sign at 300 °C, where they differ by up to 0.90 eV, or 45% of its mean size."}}, "decomposition_in_the_gas": {"method": "Single points in Gaussian bases in our DFT code, on PBE0-D3(BJ) structures, for the single steps that a search with the learned potential OrbMol-v2 found likeliest. Saddles have transition-state theory's rates, and bonds that break without one a ceiling, from rejoining at every collision. The rates are for 10 Pa of the vapour in 100 Pa of N2, and are forward ones alone, so less is lost where the products rejoin. Surfaces, chains and routes of several steps aren't counted, and can be far faster. Against 5 measured rates of silanes' and aluminium alkyls' eliminations at high pressure, the rates were off by a mean factor of 18.1 in ωB97M-V, 19.8 in PBE0-D3(BJ) and 86.0 in r²SCAN-D4. As free-energy barriers, in ωB97M-V, 8 differences between them of over 0.2 eV (0.68 on average) were 29% off, and 100% had the right sign. So ωB97M-V missed our pass mark (tenfold, with differences under 50% off and 85% right in sign). No transition metal's rate was checked, nor the slowing at low pressure. These rates aren't in the simulation.", "MoOF4": {"fastest_at_400_°C": "MoOF4 → MoOF3 + F", "log10 of a ceiling on the calculated channels' forward rate per second at 200, 300 and 400 °C": {"ωB97M-V": [-27.2, -19.4, -14.2], "PBE0-D3(BJ)": [-27.4, -19.6, -14.3], "r²SCAN-D4": [-32.3, -23.6, -17.5], "ωB97M(2)": [-28.7, -20.7, -15.2], "CCSD(T)": [-27.8, -19.9, -14.6]}}, "CH3OH": {"fastest_at_400_°C": "CH3OH → CH3 + OH", "log10 of a ceiling on the calculated channels' forward rate per second at 200, 300 and 400 °C": {"ωB97M-V": [-27.2, -20.1, -15.0], "PBE0-D3(BJ)": [-26.3, -19.3, -14.4], "r²SCAN-D4": [-24.5, -17.9, -13.2], "ωB97M(2)": [-27.5, -20.3, -15.2], "CCSD(T)": [-26.8, -19.7, -14.8]}}}}, "simulated_growth": {"about": "Simulated every 25 °C. Growth is the metal's atoms a nm² in the last cycle, and counts from 0.15. It's unlimited, as in chemical vapour deposition, if it's over 30 or if a dose of the precursor by itself still deposits over a quarter as much after 200 to 1,900 s of it, on the shared steps, which lack any traps or routes that this cycle's add. That deposit may then still be changing, by tenfold or more. What one reactant deposits otherwise is named at about that share, and etching is a net loss of the metal. Such rates assume an endless supply of gas. Self-limited growth needn't be saturated, since the cycle may clear the residues that stop a reactant by itself. A window is where growth is self-limited, the metal's share of the deposit is within 9 at.% of the film's, the precursor doesn't go on depositing with its residues, and no foreign solid is named. One is named only if it's favoured at the end of every dose (in unlimited growth, of the precursor's), among the elements and the incomplete set of compounds, nearly all binary, that were calculated. The face also has to hold over one atom a nm² of each of its foreign elements, even if only in whole ligands, so a solid may be favoured within a window too. Of several, the one that gains most for each of its atoms is named, though another may be more stable. Where the cycles swing, and no solid passes that test in all of them, one that passes it in over half of them is named. All four functionals put every checked deposition from a halide, a carbonyl or RuO4 too far uphill, by about half of its enthalpy's mean size, so a lack of growth, or etching, may be false even where they agree.", "doubt": "Up to 400 °C the film is etched as MoF4 in only some functionals (375 to 400 °C in RPBE), so that may be their error. Near or below the simulated amounts of O*, DFT's layers rebuild the face or react, so their saturation is unsure, and a real face may go on reacting.", "rev-vdW-DF2": {"outcomes": {"50 to 75 °C": "no growth of Mo", "100 °C": "no growth of Mo, with solid MoC favoured", "125 °C": "no growth of Mo, with solid C favoured", "150 to 225 °C": "no growth of Mo, with solid MoO2 favoured", "250 °C": "no growth of Mo, with solid C favoured", "275 °C": "no growth of Mo, with solid MoC favoured", "300 °C": "no growth of Mo, with solid C favoured", "325 °C": "no growth of Mo, with solid MoC favoured", "350 to 500 °C": "no growth of Mo, with solid C favoured", "525 to 550 °C": "self-limited growth", "575 to 650 °C": "no growth of Mo"}, "°C": [100, 150, 200, 250, 300, 350, 400], "Mo in a cycle": [0, 0, 0, 0, 0, 0, 0], "Mo from the precursor alone": [0, 0, 0, 0, 0, 0, 0], "still_changing_in_the_last_cycle": "425, 575 and 650 °C", "where_the_layer_swings_from_cycle_to_cycle_so_that_the_last_ones'_mean_is_given": "75, 275, 550 and 600 to 625 °C", "at_400_°C_where_the_cycles_give_no_growth": {"left_on_each_nm2": {"C2*": 5.7, "O*": 1.5, "C*": 0.94, "F*": 0.32}, "most_limiting_step": "None was confirmed. Making MoF* → Mo* + F* ten times faster both ways raises the growth a few cycles later from 0.0015 to 0.0081, the most of 37 tried that pile up no residue, but that gain fades. Over the last 20 of 200 more cycles the mean growth is 0.00025 with that haste, and 8.2e-05 without. No other step was followed so long."}}, "r²SCAN+rVV10": {"outcomes": {"50 °C": "no growth of Mo", "75 °C": "no growth of Mo, with solid MoF3 favoured", "100 °C": "no growth of Mo, with solid MoO2 favoured", "125 °C": "no growth of Mo, with solid C favoured", "150 °C": "no growth of Mo, with solid MoF3 favoured", "175 °C": "no growth of Mo, with solid MoO2 favoured", "200 to 325 °C": "no growth of Mo, with solid MoF3 favoured", "350 °C": "no growth of Mo, with solid MoC favoured", "375 to 525 °C": "no growth of Mo, with solid C favoured", "550 to 650 °C": "no growth of Mo"}, "°C": [100, 150, 200, 250, 300, 350, 400], "Mo in a cycle": [0, 0, 0, 0, 0, 0, 0], "Mo from the precursor alone": [0, 0, 0, 0, 0, 0, 0], "still_changing_in_the_last_cycle": "525 °C", "where_the_layer_swings_from_cycle_to_cycle_so_that_the_last_ones'_mean_is_given": "600 °C", "at_400_°C_where_the_cycles_give_no_growth": {"left_on_each_nm2": {"O*": 9.1, "C2*": 2.5, "C*": 0.23, "F*": 0.057}}}, "optB88-vdW": {"outcomes": {"50 °C": "no growth of Mo, with solid MoO2 favoured", "75 °C": "no growth of Mo", "100 to 250 °C": "no growth of Mo, with solid MoO2 favoured", "275 to 500 °C": "no growth of Mo, with solid C favoured", "525 to 575 °C": "self-limited growth", "600 to 650 °C": "no growth of Mo"}, "°C": [100, 150, 200, 250, 300, 350, 400], "Mo in a cycle": [0, 0, 0, 0, 0, 0, 0], "Mo from the precursor alone": [0, 0, 0, 0, 0, 0, 0], "still_changing_in_the_last_cycle": "425 to 450 °C", "where_the_layer_swings_from_cycle_to_cycle_so_that_the_last_ones'_mean_is_given": "75, 300 and 550 to 650 °C", "at_400_°C_where_the_cycles_give_no_growth": {"left_on_each_nm2": {"C2*": 6.0, "C*": 1.0, "F*": 0.76, "O*": 0.38}, "most_limiting_step": "HCHO* → HCO* + H*, in the dose and purge of CH3OH. Its barrier on the bare face is 0.43 eV. Made ten times faster both ways, it raises the growth a few cycles later from 0.00032 to 0.005, the most of 28 tried that pile up no residue. Over the last 20 of 200 more cycles the mean growth is 0.0032 with that haste, and 1e-05 without."}}, "RPBE": {"outcomes": {"50 to 350 °C": "no growth of Mo", "375 °C": "etching", "400 to 575 °C": "etching, with solid Mo2C favoured", "600 to 650 °C": "etching"}, "°C": [100, 150, 200, 250, 300, 350, 400], "Mo in a cycle": [0, 0, 0, 0, 0, 0, -0.79], "Mo from the precursor alone": [0, 0, 0, 0, 0, 0, 0], "still_changing_in_the_last_cycle": "525 °C", "at_350_°C_where_the_cycles_give_no_growth": {"left_on_each_nm2": {"F*": 11, "O*": 3.1}}}, "rev-vdW-DF2, if every adsorbate crowds every other": {"50 °C": "no growth of Mo", "75 to 100 °C": "no growth of Mo, with solid MoO2 favoured", "125 to 150 °C": "no growth of Mo, with solid C favoured", "175 to 275 °C": "no growth of Mo, with solid MoO2 favoured", "300 to 500 °C": "no growth of Mo, with solid C favoured", "525 to 550 °C": "self-limited growth", "575 to 625 °C": "no growth of Mo", "650 °C": "no growth of Mo, with solid MoO2 favoured"}, "rev-vdW-DF2, if a metal atom can join or leave the film with one halogen, as at a kink": {"50 °C": "no growth of Mo", "75 °C": "no growth of Mo, with solid MoO2 favoured", "100 °C": "no growth of Mo, with solid MoC favoured", "125 to 225 °C": "no growth of Mo, with solid MoO2 favoured", "250 °C": "no growth of Mo, with solid C favoured", "275 °C": "no growth of Mo, with solid MoC favoured", "300 to 475 °C": "no growth of Mo, with solid C favoured", "500 to 600 °C": "no growth of Mo", "625 °C": "self-limited growth", "650 °C": "etching"}}, "one_simulated_cycle": {"about": "Cycle 100 of rev-vdW-DF2's simulation at 525 °C, on each nm². Only the largest amounts are given.", "doses": [{"dose": "MoOF4", "gases_given_off_less_taken_up": {"MoOF4(g)": -7.0, "MoOF3(g)": 5.8, "CO(g)": 3.0, "MoO2F2(g)": 0.62, "MoF4(g)": 0.23, "MoF5(g)": 0.04}, "left_after_its_purge": {"F*": 8.4, "O*": 5.4, "C*": 0.14}}, {"dose": "CH3OH", "gases_given_off_less_taken_up": {"H2(g)": 800, "CH3OH(g)": -400, "CO(g)": 400, "HF(g)": 8.4, "HCHO(g)": 3.0}, "left_after_its_purge": {"O*": 8.5, "C2*": 1.2, "C*": 0.92}}]}, "simulated_window_up_to_400_°C": {"rev-vdW-DF2": "none", "r²SCAN+rVV10": "none", "optB88-vdW": "none", "RPBE": "none", "agreement": "No functional has one.", "rev-vdW-DF2, if every adsorbate crowds every other": "none", "rev-vdW-DF2, if a metal atom can join or leave the film with one halogen, as at a kink": "none", "solids_within_a_cycle": "At 525 °C rev-vdW-DF2 favours solid MoO2 after MoOF4, by 0.03 eV an atom; and MoC after CH3OH, by 0.37 eV an atom. The model keeps such atoms on top, for another dose to remove, so a real film may be less pure, or that solid."}}